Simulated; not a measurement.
{"material": "amorphous Hf₅₇Ti₂₃Y₂₀ oxide", "family": "amorphous high-κ oxides", "design": {"base": "Hf", "second": "Ti", "second_percent": 23, "third": "Y", "third_percent": 20, "fourth": null, "fourth_percent": 0, "nitrogen": 0}, "nominal_atomic_percent": {"Hf": 19.66, "O": 65.52, "Ti": 7.93, "Y": 6.9}, "method": "One cell of this glass, which learned potentials quenched from the melt and DFT then relaxed. One cell's values scatter about the glass's. Springs kept the hot anions from pairing. So fast a quench leaves more disorder than a real glass has, and the composition may really crystallise or unmix. VASP then calculated the cells in r²SCAN+rVV10 at one k-point, without spin. A cell counts as relaxed if no force is over 0.15 eV/Å. A learned potential proposes how the ions follow a strain or a field, and directions in which it slides are pinned. That can leave one cell's modulus a fifth too high. The moduli are Voigt's averages, an upper bound. Neighbours are counted within 1.32 times the cation's usual distance to its three nearest anions, and their means are over the cations. The mean bond length averages each kind of bond's median. The formation energy is from the elements' crystals and molecules, whose runs had their own cutoff and k-meshes, with no correction. The electrons' responses are plain r²SCAN's. The spectrum is of independent electrons on a finer mesh, with the empty bands raised by HSE06's shift. Tauc's line is fitted where α is 30,000 to 200,000 per cm, and no gap is given where it ends well below the cells' lowest transitions. The index is at 633 nm, from ε∞ in a finite field, with that spectrum's dispersion.", "check_against_measurements": {"summary": "Against measurements on dense films and bulk glasses of oxides and oxynitrides, this method's mean error, and its root-mean-square error in a change, were: density 1% low and 5% (45 cases); Young's modulus 18% low and 21% (29 cases); index 1% high and 3% (34 cases); dielectric constant κ 3% low and 37% (76 cases); Tauc gap 13% low and 23% (31 cases, and 1 with no value). Over amorphous materials of all sorts, they were 1% high and 2% for 50 bond lengths, and 1% high and 13% for 53 coordination numbers. No formation energy or thermal conductivity was compared.", "properties": {"density": {"bar": "met", "least_change_taken_as_resolved": "12%"}, "Young's modulus": {"bar": "missed, with an error in a change of 21% (23% among films), against a bar of 11% and 64% for predicting no change", "least_change_taken_as_resolved": "26%"}, "refractive index": {"bar": "missed, with an error in a change of 4.1% among films, against a bar of 3.5% and 19% for predicting no change", "least_change_taken_as_resolved": "7%"}, "dielectric constant κ": {"bar": "missed, with an error in a change of 37% (45% among films), against a bar of 15% and 90% for predicting no change", "least_change_taken_as_resolved": "57%"}, "Tauc gap": {"bar": "missed, with an error in a change of 23%, against a bar of 9% and 39% for predicting no change", "least_change_taken_as_resolved": "26%"}, "mean bond length": {"bar": "missed, with an error in a change of 2.7% among films, against a bar of 2% and 22% for predicting no change", "least_change_taken_as_resolved": "4%"}, "mean coordination number": {"bar": "missed, with an error in a change of 13% (15% among films), against a bar of 10% and 69% for predicting no change", "least_change_taken_as_resolved": "17%"}}}, "atoms_in_the_cell": {"Hf": 20, "O": 65, "Ti": 8, "Y": 6}, "density_g_per_cm3": 7.802, "youngs_modulus_gpa": 135.24, "mean_coordination": 6.412, "mean_bond_length_angstrom": 2.125, "formation_energy_ev_per_atom": -3.684, "static_dielectric_constant": 25.388, "refractive_index": 2.167, "tauc_gap_ev": 4.308, "bulk_modulus_gpa": 123.67, "shear_modulus_gpa": 51.315, "electronic_dielectric_constant": 4.529, "hse06_gap_between_levels_at_gamma_ev": 4.068, "failures": [], "structure_from_the_learned_potential": {"cubic_cell_side_angstrom": 10.578, "positions_angstrom": {"Hf": [[1.662, 1.754, 2.3], [3.26, 1.95, 7.777], [8.493, 2.5, 8.009], [0.403, 0.538, 8.922], [7.342, 2.258, 3.27], [3.726, 0.092, 0.205], [9.313, 5.938, 10.039], [8.781, 5.928, 6.922], [6.46, 7.567, 9.693], [1.495, 7.368, 6.052], [1.661, 8.272, 10.082], [7.192, 0.692, 10.527], [2.425, 9.044, 3.387], [0.775, 4.118, 7.952], [4.659, 4.111, 2.556], [5.919, 4.172, 9.36], [2.398, 3.829, 4.966], [9.683, 2.86, 0.731], [2.832, 3.79, 0.012], [0.513, 0.608, 5.751]], "O": [[3.567, 7.766, 5.93], [2.946, 3.17, 3.138], [2.022, 0.332, 7.227], [5.586, 0.118, 1.043], [10.563, 8.729, 2.473], [5.256, 2.228, 3.359], [9.174, 3.164, 3.414], [1.19, 1.774, 4.335], [10.17, 9.766, 7.552], [3.368, 0.002, 4.525], [9.524, 6.207, 3.32], [4.237, 2.401, 5.948], [2.471, 10.448, 1.98], [9.694, 3.736, 9.353], [1.029, 9.287, 5.013], [7.294, 9.528, 9.432], [4.508, 8.566, 3.224], [5.941, 7.984, 1.05], [6.593, 0.198, 3.785], [3.718, 8.607, 10.409], [10.31, 5.904, 8.258], [7.776, 2.163, 1.298], [7.851, 8.952, 6.182], [7.621, 4.304, 7.69], [10.075, 7.138, 5.899], [4.671, 6.201, 10.09], [1.877, 2.973, 6.671], [6.829, 2.344, 9.286], [5.26, 4.927, 7.585], [1.56, 2.397, 9.117], [5.268, 7.909, 8.168], [4.057, 3.284, 8.995], [4.314, 0.511, 8.852], [5.912, 6.659, 5.301], [7.87, 0.566, 7.472], [2.067, 7.085, 4.045], [3.088, 5.292, 1.444], [3.09, 1.921, 0.762], [2.094, 5.062, 9.187], [8.494, 7.484, 0.628], [2.018, 5.474, 6.501], [1.034, 3.569, 1.172], [7.428, 8.169, 3.259], [7.252, 2.215, 5.445], [9.966, 4.262, 6.328], [5.559, 10.568, 6.119], [8.193, 7.339, 8.407], [2.381, 7.738, 1.576], [9.216, 0.191, 4.913], [9.164, 4.814, 1.119], [1.937, 10.29, 9.861], [4.116, 4.935, 4.62], [9.19, 1.301, 9.735], [10.256, 1.781, 7.299], [5.14, 6.169, 2.574], [0.425, 6.781, 0.176], [7.162, 5.625, 10.123], [8.017, 10.062, 1.479], [10.336, 9.335, 10.093], [0.878, 4.65, 4.039], [10.529, 1.217, 1.497], [5.054, 3.778, 0.645], [6.667, 4.186, 3.19], [8.024, 5.327, 5.163], [2.068, 7.929, 8.102]], "Ti": [[6.279, 9.286, 2.486], [9.624, 4.606, 4.392], [7.454, 0.284, 5.692], [8.444, 9.263, 7.852], [4.778, 1.016, 4.749], [9.454, 9.003, 1.072], [4.132, 7.032, 1.124], [4.501, 6.881, 4.437]], "Y": [[3.683, 6.238, 8.023], [0.986, 6.015, 2.229], [9.352, 8.488, 4.365], [7.524, 6.106, 2.262], [6.105, 4.324, 5.7], [4.071, 9.437, 7.307]]}}, "structure_relaxed_by_dft": {"cubic_cell_side_angstrom": 10.556, "positions_angstrom": {"Hf": [[1.661, 1.756, 2.269], [3.237, 1.953, 7.789], [8.453, 2.501, 7.929], [0.396, 0.542, 8.927], [7.36, 2.24, 3.275], [3.723, 0.086, 0.212], [9.288, 5.927, 10.004], [8.732, 5.93, 6.896], [6.436, 7.56, 9.676], [1.477, 7.343, 6.049], [1.656, 8.25, 10.063], [7.173, 0.709, 10.479], [2.393, 9.02, 3.378], [0.763, 4.111, 7.924], [4.668, 4.098, 2.558], [5.907, 4.181, 9.332], [2.408, 3.792, 4.959], [9.653, 2.858, 0.698], [2.818, 3.802, 0.018], [0.534, 0.618, 5.757]], "O": [[3.561, 7.712, 5.943], [2.955, 3.148, 3.114], [2.01, 0.319, 7.252], [5.581, 0.131, 1.054], [0.024, 8.738, 2.47], [5.272, 2.236, 3.409], [9.184, 3.141, 3.415], [1.192, 1.747, 4.294], [10.139, 9.746, 7.537], [3.34, 10.524, 4.573], [9.526, 6.197, 3.312], [4.202, 2.393, 5.954], [2.498, 10.442, 1.992], [9.66, 3.732, 9.31], [1.024, 9.253, 5.034], [7.266, 9.5, 9.427], [4.497, 8.552, 3.221], [5.928, 7.976, 1.059], [6.608, 0.207, 3.794], [3.722, 8.578, 10.378], [10.276, 5.904, 8.219], [7.77, 2.151, 1.301], [7.84, 8.93, 6.167], [7.589, 4.333, 7.682], [10.047, 7.095, 5.852], [4.657, 6.185, 10.067], [1.835, 2.92, 6.642], [6.807, 2.357, 9.246], [5.244, 4.922, 7.546], [1.546, 2.398, 9.1], [5.253, 7.901, 8.141], [4.033, 3.328, 8.958], [4.31, 0.525, 8.847], [5.911, 6.655, 5.294], [7.84, 0.544, 7.479], [2.073, 7.067, 4.042], [3.093, 5.289, 1.461], [3.077, 1.92, 0.722], [2.069, 5.065, 9.177], [8.473, 7.481, 0.62], [1.997, 5.43, 6.487], [1.024, 3.582, 1.181], [7.438, 8.166, 3.233], [7.304, 2.224, 5.495], [9.907, 4.236, 6.327], [5.551, 0.0, 6.107], [8.161, 7.309, 8.398], [2.373, 7.724, 1.566], [9.218, 0.198, 4.913], [9.138, 4.802, 1.111], [1.931, 10.258, 9.866], [4.113, 4.918, 4.608], [9.144, 1.299, 9.692], [10.23, 1.769, 7.291], [5.144, 6.157, 2.569], [0.408, 6.779, 0.182], [7.139, 5.625, 10.129], [8.002, 10.048, 1.466], [10.308, 9.301, 10.055], [0.887, 4.624, 4.043], [10.534, 1.197, 1.397], [5.043, 3.766, 0.641], [6.676, 4.164, 3.175], [8.001, 5.31, 5.128], [2.045, 7.912, 8.075]], "Ti": [[6.275, 9.282, 2.464], [9.616, 4.593, 4.391], [7.45, 0.276, 5.683], [8.424, 9.24, 7.847], [4.746, 1.011, 4.758], [9.44, 8.986, 1.071], [4.12, 7.009, 1.126], [4.496, 6.871, 4.426]], "Y": [[3.669, 6.223, 7.989], [0.986, 5.977, 2.221], [9.347, 8.48, 4.342], [7.518, 6.094, 2.256], [6.092, 4.303, 5.678], [4.043, 9.424, 7.282]]}}, "run_times": ["melt and quench on the learned potential PET-MAD-S 1.6 (with VASP's single points, to correct its pressure), 6 runs (96 to 104 atoms): 6,778 to 9,038 s each on 4 vCPUs (AMD EPYC).", "r²SCAN+rVV10 relaxation in VASP, 6 runs (96 to 104 atoms): 339 to 1,232 s each on 16 vCPUs (AMD EPYC, Intel Xeon).", "r²SCAN response to a field in VASP, 4 runs (96 to 104 atoms): 1,534 to 3,115 s each on 16 vCPUs (AMD EPYC).", "r²SCAN+rVV10 force constants in VASP, 4 runs (96 to 104 atoms): 428 to 1,932 s each on 16 vCPUs (AMD EPYC).", "r²SCAN+rVV10 elastic constants in VASP, 6 runs (96 to 104 atoms): 1,104 to 7,277 s each on 16 vCPUs (AMD EPYC).", "HSE06 levels in VASP, 4 runs (96 to 104 atoms): 208 to 398 s each on 16 vCPUs (AMD EPYC, Intel Xeon).", "r²SCAN optical spectrum in VASP, 4 runs (96 to 104 atoms): 723 to 995 s each on 16 vCPUs (AMD EPYC, Intel Xeon)."]}